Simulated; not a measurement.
{"formula": "Zn2OS", "space_group": "I-42d", "property": "point defect", "of": {"defect": "F on S's site"}, "method": {"name": "r²SCAN supercell at one k-point, searched from several starting structures in PBEsol, relaxed in VASP, given its energies by single points in our DFT code, corrected for its size, and set against HSE06's band edges", "program": "VASP 6.6.1 for the supercells' structures, with our DFT code for their energies, our DFT code for the band edges and the permittivity, and pydefect 0.10.1 for the correction", "known_error": "Twenty donors' levels were 0.15 eV from measured ones on average, but the seven deeper than 0.1 eV were 0.4 off and the worst 1.4; formation energies were 0.5 eV off for Schottky and Frenkel pairs, nearly all in halides, and a like calculation of neutral oxygen vacancies was 0.8 eV off. All those tests but the oxygen vacancies' had VASP's energies for the supercells, and not our DFT code's. The cells weren't relaxed again in our DFT code, which would usually change the energies only slightly."}, "notes": ["Charges from +1 to −1 were calculated, in a supercell of 64 atoms whose images lie 9.9 Å apart. There, at one mean-value k-point, away from Γ, VASP relaxed eleven defect structures with PBEsol, and then, with r²SCAN, the best at each charge that the defect held. A relaxation stops, often at its first step in the second functional, once it is predicted to gain under 4 meV more in the first or 8 meV in the second, and that gain is counted. One that runs out of steps may have up to 50 meV left. The size correction (after Kumagai and Oba) uses a static permittivity of 9.4 to 9.7 by axis.", "The remaining notes are on the crystal's structure and ground state.", "The gap of an oxide of Zn, Cd, In or tetravalent Sn in r²SCAN is often half the real one."], "caution": "Some of these results are doubtful; see the notes after them.", "structure": {"cell": {"a": 4.958, "c": 9.901}, "sites": [["Zn", "8d", 0.1943, 0.25, 0.125], ["O", "4a", 0, 0, 0], ["S", "4b", 0, 0, 0.5]], "relaxed_in": "r²SCAN", "starting_structure": "a calculated one from the Open Quantum Materials Database"}, "values": {"host_band_gap_eV": 2.56, "stable_charges": [1, 0], "transition_levels": [{"charges": "+1/0", "above_valence_band_eV": 2.53, "below_conduction_band_eV": 0.03, "kind": "shallow donor"}], "formation_energy_with_fermi_level_at_valence_band_top_eV": {"+1": -1.47, "0": 1.06, "-1": 4.18}, "formation_energy_with_fermi_level_in_mid_gap_eV": -0.19, "growth_for_these_energies": {"favours_the_defect": "most", "chemical_potentials_from_elements_at_0_K_eV": {"F": -3.89, "S": -1.96}, "in_equilibrium_with": ["the phases into which the crystal would decompose, in its place", "elemental Zn", "solid ZnS from the Materials Project", "solid ZnF₂ from the Materials Project"]}}, "ground_state": {"method": "r²SCAN", "program": "our DFT code", "energy_above_hull_meV_per_atom": 65, "magnetic_order": "none"}, "notes_on_the_results": {"notes": ["Aligned by the mean electrostatic potential, HSE06's valence-band top lies 0.57 eV below r²SCAN's, and its conduction-band bottom 0.26 eV above r²SCAN's, whose gap is 1.73 eV with the supercell's settings. Unless it is said below, a deep level stays put while those edges move, so its depth changes by that edge's shift.", "The formation energies and levels are from single points in our DFT code with r²SCAN, at the same k-point, on the structures that VASP relaxed: the perfect cell's and the defect's at charges of +1 and −1. The elements' energies are our DFT code's too, as the chemical potentials are. The structures, the spins, the orbitals that decide which states count and the band masses are VASP's. So are r²SCAN's own gap and band edges above.", "The level (+1/0) is shallow: no deeper state of its electron was found by a search that began in PBEsol, and a hydrogen-like model with a calculated band mass of 0.19 free-electron masses binds it by roughly 0.029 eV. No negative state was found to be stable in the gap (though the crossing (+1/−1) lies only 0.27 eV inside the conduction band).", "At a charge of +1, it has 3 Zn at 2.15 to 2.24 Å, where S had 4 Zn at 2.32 Å (of which 1 Zn is now 2.85 Å away), and lies 0.3 Å off the site.", "At a charge of −1 it or the atoms near it can rearrange, but the best such structure that was found misses being stable by 0.56 eV where it comes nearest: it has 2 Zn at 1.95 to 2.00 Å, where S had 4 Zn at 2.32 Å (of which 2 Zn are now 2.74 to 2.99 Å away), and lies 1.2 Å off the site, and one Zn atom has moved 0.7 Å towards the defect's site.", "These energies put the crystal 65 meV per atom above its competing phases of other formulas, so it is taken as level with them, which narrows the chemical potentials' range or fixes them.", "At a charge of −1 the extra electrons spread widely from each of the search's usual starting structures that settled in PBEsol, whose conduction band lies too low. So three distorted starting structures were relaxed again at a k-point where that band lies 0.97 eV higher. The lowest structure that kept those electrons localised was relaxed in r²SCAN at the usual k-point, and kept them there too.", "F₂ and O₂ are taken as no richer than at 1000 K and 1 bar, and all else is at 0 K. With the Fermi level less than 1.47 eV above the valence-band top its energy is below zero, so it would form until it had pushed the Fermi level back. No growth is in equilibrium with so unstable a crystal. Its own atoms' chemical potentials are on average 0.07 eV higher than those that are used, and one element's may be many times that, which would shift the formation energies, but not the levels.", "Only the nearest neighbours are listed, so longer bonds may be left out. HSE06 often makes so wide a gap too narrow, by a few tenths of an eV or, in the widest, by over 2 eV, so levels may lie further from one edge or both than is given, and one just inside the true gap may be missed. The edges' error also passes into the formation energies of charged states, and of those with a shallow or localised carrier."]}, "run_times": {"this_property": ["Our DFT code, r²SCAN single point, 4 runs: from 6 s (8 atoms, 75 k-points) to 26 s (64 atoms, 1 k-point, charged cell) on 4 vCPUs (Intel Xeon), summing to 82 s.", "Our DFT code, HSE06 single point with band energies (8 atoms, 75 k-points, bands at 1 k-point): 17 s on 16 vCPUs (AMD EPYC).", "Our DFT code, r²SCAN single point with band energies (8 atoms, 147 k-points, bands at 4 k-points): 8 s on 4 vCPUs (AMD EPYC).", "Our DFT code, r²SCAN DFPT Γ-point phonons, permittivity and Born charges with their ground state (8 atoms, 128 k-points, 432-point k-mesh for the density and further k-points of its own for the field's response): 28 s on 16 vCPUs (AMD EPYC).", "pydefect, finite-size charge corrections, 10 runs: 2 to 3 s each on 4 vCPUs, summing to 22 s.", "Its runs, timed or not, include those on the perfect crystal, and any on an element, but not those behind its hull of competing phases."]}}